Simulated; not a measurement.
{"formula": "TlCu3Se2", "space_group": "C2/m", "property": "orbital make-up of the electronic states", "method": {"name": "r²SCAN, with Löwdin's projections of the states", "program": "our DFT code", "known_error": "In our tests on 61 crystals, our DFT code and VASP agreed within 0.05 eV on a centre and 1 point on a share nine times in ten, but another choice of orbitals often changes a share by 10 to 60% of itself, and typically moves a centre by 0.1 eV, or by 0.3 for an early metal's d and 0.7 for a metal's p."}, "notes": ["Our DFT code projects the states on free atoms' orbitals, made orthogonal by Löwdin's method, and our own script averages over energy, so counts and shares are approximate.", "A shell's centre is the mean energy of the middle 80% of its filled states, over all its element's atoms, and its marks are the means around their 10% and 90% points. Its count includes its share of the bonds, so a formally empty shell has one too.", "Energies are from the valence-band top, and states are counted down to −12 eV, or −17 for Tl 6s, Tl 6p and Se 4p. A shell may have gaps between its marks, so its centre is a mean and needn't be a level. Weight in a distant band can pull a mark far out, and the centre too.", "The shares of the highest filled and the lowest empty state are means over any states that are degenerate with them. Those within 0.3 eV can differ, since a flatter band nearby can outweigh that state.", "The rest of the states lies in shells that aren't named, such as most elements' outer s, or in no orbital, as between the atoms. Most metals' empty p shells aren't projected on, so their neighbours' counts and shares take in part of that weight.", "These states are calculated without spin–orbit coupling, which would split Se 4p and Tl 6p, and could mix or swap the make-up of the band edges.", "The remaining notes are on the crystal's structure and ground state.", "The ground state's two gaps alone don't show whether spin–orbit coupling has inverted the bands.", "r²SCAN puts Cu's and Ag's filled d levels too high, so such a compound's gap is typically 0.6 to 1.1 eV too narrow, and can close.", "With spin–orbit coupling a gap in r²SCAN is usually too narrow, unless the bands are inverted, so it needn't be nearer the real one than the gap without."], "structure": {"cell": {"a": 14.901, "b": 3.908, "c": 8.649, "beta": 110.33}, "sites": [["Tl", "4i", 0.1386, 0, 0.0481], ["Cu", "4i", 0.057, 0, 0.4111], ["Cu", "4i", 0.3127, 0, 0.5472], ["Cu", "4i", 0.4195, 0, 0.3754], ["Se", "4i", 0.1925, 0, 0.674], ["Se", "4i", 0.4732, 0, 0.774]], "relaxed_in": "r²SCAN", "starting_structure": "a calculated one from the Materials Project"}, "values": {"filled_shells": {"Tl 6s": {"electrons_per_atom": 1.9, "centre_eV": -5.7, "lower_mark_eV": -7.4, "upper_mark_eV": -3.1}, "Tl 6p": {"electrons_per_atom": 1.0, "centre_eV": null, "lower_mark_eV": null, "upper_mark_eV": -1.1}, "Cu 3d": {"electrons_per_atom": 9.8, "centre_eV": -2.7, "lower_mark_eV": -4.3, "upper_mark_eV": -1.5}, "Se 4p": {"electrons_per_atom": 4.8, "centre_eV": -3.9, "lower_mark_eV": -6.5, "upper_mark_eV": -0.9}}, "shares_within_0.3_eV_of_the_valence_band_top_percent": {"Se 4p": 54, "Cu 3d": 41, "Tl 6p": 2, "the rest": 2}, "shares_within_0.3_eV_of_the_conduction_band_bottom_percent": {"Tl 6p": 35, "Se 4p": 16, "Cu 3d": 12, "Tl 6s": 1, "the rest": 36}, "shares_of_the_highest_filled_state_percent": {"Se 4p": 61, "Cu 3d": 36, "Tl 6p": 2, "the rest": 1}, "shares_of_the_lowest_empty_state_percent": {"Tl 6p": 48, "Cu 3d": 11, "Se 4p": 7, "Tl 6s": 1, "the rest": 33}}, "ground_state": {"method": "r²SCAN", "program": "our DFT code", "energy_above_hull_meV_per_atom": 20, "magnetic_order": "none"}, "notes_on_the_results": {"notes": ["Part of Tl 6p lies far down, among the s bands, which pull its lower mark down to −14.2 eV, and can pull its centre too, which comes out at −5.26 eV, so neither is given as a value."]}, "run_times": {"this_property": ["Our DFT code, r²SCAN single point with density of states (12 atoms, 256 k-points, 1,575-point k-mesh for the density of states): 93 s on 16 vCPUs (AMD EPYC)."]}}